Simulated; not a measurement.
{"subject": "A step of wet etching: the Si–Si bond of Si(SiH₃)₂(OH)–SiH₃, attacked in water by water, with no further water molecules", "context": "The cluster is a free molecule that stands for one site of silicon, with no lattice to hold it. The etchant is met in rinses and every aqueous bath. Clusters and etchants are crossed systematically, so this needn't be a workable etch, and one step's rate isn't a film's etch rate.", "cluster_smiles": "O[Si:1]([SiH3])([SiH3])[SiH3:2]", "etchant_smiles": "[OH2:3]", "numbered_atoms": "1 is the centre, 2 leaves it, and 3 or an atom like it attacks. Protons on N, O, S and halogens are free to move, so the names are of the starting forms.", "total_charge": 0, "method": {"search": "A learned potential (OrbMol-v2), with a correction for the solvent that we fitted to DFT, searched at random for the complexes, intermediates and saddles, with protons passing directly or by way of the other molecules. It kept only paths on which the named etchant breaks the named bond, though a water may bind the centre too, and which leave the cluster's other bonds whole. So an attack by another of the molecules, on another bond or on a capping group may be faster. Most of that search ran on a quicker network that we taught to copy the potential, which then refined the lowest. All structures are closed shells, so no path by way of radicals, or of the solid's own electrons and holes, was searched.", "structures_and_vibrations": "B3LYP-D4 in PySCF, in a C-PCM continuum of water with SMD's radii (but at least 2 Å for metals), then converged the lowest candidates, followed each saddle downhill to both its ends by relaxations in short steps, and gave the vibrations, by differences of its forces. Its basis is def2-SVP on H to F, and def2-TZVP on heavier atoms without the main groups' f functions, with diffuse functions on N, chalcogens and halogens. Every structure, vibration and energy here is from DFT or beyond. ", "energies": "Final energies are single points by PySCF, in the def2-TZVPD basis with density fitting, in SMD's continuum of water at 25 °C, with SMD18's radii for Br and I and at least 2 Å for each metal. Elements past Kr have def2's scalar-relativistic core potentials, and there is no other relativity, no spin–orbit coupling and no counterpoise correction. The second continuum is C-PCM, with 1.2 times the van der Waals radii (1.32 Å for H, and at least 2.4 Å for metals) and no surface tensions. The values in a vacuum are on the same structures. There most ions with two or more negative charges don't bind their last electrons, which only the basis holds in. CCSD(T) is a composite estimate of its basis limit in a vacuum, with ωB97M-V's solvation energy added: Hartree–Fock in quadruple zeta, MP2's correlation extrapolated from triple and quadruple zeta (both by PySCF), and Psi4's DLPNO-CCSD(T) less its local MP2 in triple zeta, with its normal cut-offs, but for a tight one on pairs and looser ones on triples. The bases are jun-cc-pV(n+d)Z for H, B to F and Al to Cl, cc-pwCVnZ for the d block, and aug-cc-pwCVnZ less its highest diffuse shell for the heavier p block, with core potentials from Cu on. The d block's outer cores and the heavier p block's d shells are correlated, and other cores are frozen. On 14 small reactions of ours, the local approximation was 0.014 eV (0.6% of their mean size) from canonical CCSD(T) on average, and at most 0.04 eV (3%), and bound every complex a little too weakly.", "charges_and_bond_orders": "Charges, Wiberg's bond orders (both in intrinsic atomic orbitals) and frontier levels are ωB97M-V's in SMD. Atoms are numbered by their lines in that point's own structure, and angles are in degrees.", "free_energies": "A free energy adds to each method's energy the zero-point and thermal terms of a rigid rotor and harmonic oscillator, with Grimme's free-rotor entropy for soft modes, at 1 mol/L. Each state is the lowest arrangement that was found for it, with no symmetry number or entropy of conformers, so values are for one bond. Changes of conformer and of hydrogen bonds, the moves of protons away from an intermediate's centre or within the reactants' and products' complexes, and a metal's uptake of water are all taken to be fast.", "barriers_and_rates": "The barrier is the largest rise in free energy along the path, from the separate reactants, their complex, or any intermediate that is reached before that rise's top. B3LYP-D4, with estimated thermal terms, judges which minima off the path are so reached. But where such a minimum seemed deep enough to raise the barrier, and its way in lay within about 30 kJ/mol of that top, ωB97M-V at 25 °C settles it for all methods. Every method's barrier is along the path that is lowest by ωB97M-V, which needn't be its own lowest. Rates are Eyring's, with no tunnelling or recrossing. The continuum is that of pure water at 25 °C at every temperature, which is a rough stand-in for a hot or concentrated bath, and its own entropy is counted in the energy. Bringing molecules together costs a gas's entropy here, so a barrier from the separate reactants probably grows too fast with temperature, by roughly 15 kJ/mol in 100 K, and these rates give no reliable activation energy."}, "known_errors": "These calculations missed their check against measurements, in every method. On 31 measured rates of molecules in water, ωB97M-V's barriers are 13 kJ/mol (17%) off on average, which is over a hundredfold in rate. It orders 49 of 53 clearly different pairs of molecules' rates rightly, but its differences are about as far off as the measured ones are large. Against 19 etch rates of Si, Ge and their compounds, each taken as one site's barrier, it's 27 kJ/mol (30%) off, and orders only 16 of 21 clear pairs rightly, so it doesn't predict selectivities. Its 22 activation energies are 30 kJ/mol (51%) too low on average. No molecule tested an oxidation, fluoride's attack on Si, or any bond of Si or Ge but Si–O, and nothing tested HfO₂, ZrO₂, a low-k film or any III–V compound but AlN. For Si–Si and Si–H bonds, ωB97M-V's barriers are 4 kJ/mol (5%) off on average against five etch rates of silicon, in baths with no oxidant. In our own tests, three new searches in place of the one, with an earlier and less thorough way of following them up, moved 102 barriers by 4 kJ/mol (6%) on average, 13 of them by over 10, and by at most 26. Converging and vibrating the structures again in a triple-zeta basis on every atom moved 21 smaller cases' barriers by 1.2 kJ/mol (1.4%) on average, and by at most 4. The forces leave out the grid's response. Adding it, on a finer grid, moved 34 structures' free energies by 0.3 kJ/mol on average (0.4% of a typical barrier), and by at most 3.", "separate_reactants": {"about": "The zero of every level is the cluster alone at 1 mol/L, and the etchant together with its waters at 55.3 mol/L, each in the continuum.", "cluster": {"centre": "Si2", "centre's_charge": 0.52, "centre's_neighbours": [{"atoms": "Si2–Si5", "group": "SiH₃, which leaves", "length_ang": 2.355, "bond_order": 0.95, "charge": 0.36}, {"atoms": "Si2–O1", "group": "OH", "length_ang": 1.682, "bond_order": 0.74, "charge": -0.9, "hydrogen_bonds_accepted": 0, "angle_from_the_leaving_atom": 111}, {"atoms": "Si2–Si3", "group": "SiH₃", "length_ang": 2.348, "bond_order": 0.97, "charge": 0.39, "angle_from_the_leaving_atom": 110}, {"atoms": "Si2–Si4", "group": "SiH₃", "length_ang": 2.355, "bond_order": 0.95, "charge": 0.36, "angle_from_the_leaving_atom": 109}], "highest_filled_eV": -9.275, "lowest_empty_eV": 0.667}, "etchant_with_its_waters": {"molecules": "H₂O", "highest_filled_eV": -11.678}}, "mechanism": "direct: no adduct of the new group was found to lie on the path", "lowest_path_found": [{"point": "the reactants' complex", "molecules": "Si₄H₁₀O + H₂O", "free_energy_at_25_C_kJ_per_mol": {"ωB97M-V": 7.8, "PBE0-D3(BJ)": 4.9, "r²SCAN-D4": 4.4, "LC-ωPBE-D3(BJ)": 8.6, "CCSD(T)": 8.9, "ωB97M-V in C-PCM": 7.2}, "energy_without_thermal_terms_by_ωB97M-V_kJ_per_mol": -20.7, "centre": "Si2", "centre's_charge": 0.52, "centre's_neighbours": [{"atoms": "Si2–Si5", "group": "SiH₃, which leaves", "length_ang": 2.356, "bond_order": 0.95, "charge": 0.35}, {"atoms": "Si2–O1", "group": "OH", "length_ang": 1.671, "bond_order": 0.76, "charge": -0.92, "hydrogen_bonds_accepted": 0, "angle_from_the_leaving_atom": 111}, {"atoms": "Si2–Si3", "group": "SiH₃", "length_ang": 2.348, "bond_order": 0.97, "charge": 0.39, "angle_from_the_leaving_atom": 110}, {"atoms": "Si2–Si4", "group": "SiH₃", "length_ang": 2.356, "bond_order": 0.95, "charge": 0.35, "angle_from_the_leaving_atom": 108}], "imaginary_modes_counted_as_real_per_cm": ["176i"]}, {"point": "saddle 1", "what": "Between the two ends of its descents, Si2–O6 forms, Si2–Si5 breaks and H18 moves from O6 to Si5.", "unstable_mode_per_cm": "203i", "that_mode_mostly_changes": ["Si5–H18"], "free_energy_at_25_C_kJ_per_mol": {"ωB97M-V": 146.4, "PBE0-D3(BJ)": 149.6, "r²SCAN-D4": 149.1, "LC-ωPBE-D3(BJ)": 162.3, "CCSD(T)": 161.0, "ωB97M-V in C-PCM": 149.4}, "energy_without_thermal_terms_by_ωB97M-V_kJ_per_mol": 115.2, "centre": "Si2", "centre's_charge": 0.91, "centre's_neighbours": [{"atoms": "Si2–Si5", "group": "SiH₃, which leaves", "length_ang": 3.213, "bond_order": 0.26, "charge": -0.18}, {"atoms": "Si2–O1", "group": "OH", "length_ang": 1.67, "bond_order": 0.74, "charge": -0.9, "hydrogen_bonds_accepted": 0, "angle_from_the_leaving_atom": 168}, {"atoms": "Si2–Si3", "group": "SiH₃", "length_ang": 2.333, "bond_order": 0.96, "charge": 0.38, "angle_from_the_leaving_atom": 76}, {"atoms": "Si2–Si4", "group": "SiH₃", "length_ang": 2.342, "bond_order": 0.95, "charge": 0.37, "angle_from_the_leaving_atom": 78}, {"atoms": "Si2–O6", "group": "OH₂", "length_ang": 1.832, "bond_order": 0.47, "charge": -0.66, "hydrogen_bonds_accepted": 0, "angle_from_the_leaving_atom": 73}], "other_changing_bonds": [{"atoms": "Si5–H18", "length_ang": 2.375, "bond_order": 0.1}]}, {"point": "the products' complex", "molecules": "Si₃H₈O₂ + SiH₄", "free_energy_at_25_C_kJ_per_mol": {"ωB97M-V": -72.3, "PBE0-D3(BJ)": -50.3, "r²SCAN-D4": -63.0, "LC-ωPBE-D3(BJ)": -59.0, "CCSD(T)": -64.6, "ωB97M-V in C-PCM": -74.5}, "energy_without_thermal_terms_by_ωB97M-V_kJ_per_mol": -95.6, "centre": "Si2", "centre's_charge": 1.06, "centre's_neighbours": [{"atoms": "Si2–Si5", "group": "SiH₄, which leaves", "length_ang": 4.135, "bond_order": 0, "charge": 0.57}, {"atoms": "Si2–O1", "group": "OH", "length_ang": 1.663, "bond_order": 0.75, "charge": -0.89, "hydrogen_bonds_accepted": 0}, {"atoms": "Si2–Si3", "group": "SiH₃", "length_ang": 2.354, "bond_order": 0.94, "charge": 0.34}, {"atoms": "Si2–Si4", "group": "SiH₃", "length_ang": 2.356, "bond_order": 0.93, "charge": 0.33}, {"atoms": "Si2–O6", "group": "OH", "length_ang": 1.664, "bond_order": 0.75, "charge": -0.9, "hydrogen_bonds_accepted": 0}]}], "barrier": {"at_25_C_kJ_per_mol": {"ωB97M-V": 146.4, "PBE0-D3(BJ)": 149.6, "r²SCAN-D4": 149.1, "LC-ωPBE-D3(BJ)": 162.3, "CCSD(T)": 161.0, "ωB97M-V in C-PCM": 149.4}, "range_over_the_methods_kJ_per_mol": 15.9, "that_range_as_percent_of_ωB97M-V's_barrier": 11, "by_ωB97M-V_it_runs": "from the separate reactants to saddle 1", "its_parts_by_ωB97M-V_kJ_per_mol": {"energy_in_a_vacuum": 143.7, "the_continuum": -28.5, "zero_point_energy": 4.6, "thermal_enthalpy": -3.3, "minus_T_times_entropy": 29.8}, "the_same_rise_by_the_structures'_B3LYP-D4_kJ_per_mol": 162.6}, "rates": [{"celsius": 25, "barrier_by_ωB97M-V_kJ_per_mol": 146.4, "log10_of_the_rate_per_second_in_pure_water": {"ωB97M-V": -12.8, "PBE0-D3(BJ)": -13.4, "r²SCAN-D4": -13.3, "LC-ωPBE-D3(BJ)": -15.6, "CCSD(T)": -15.4, "ωB97M-V in C-PCM": -13.4}}, {"celsius": 80, "barrier_by_ωB97M-V_kJ_per_mol": 151.6, "log10_of_the_rate_per_second_in_pure_water": {"ωB97M-V": -9.6, "PBE0-D3(BJ)": -10.0, "r²SCAN-D4": -10.0, "LC-ωPBE-D3(BJ)": -11.9, "CCSD(T)": -11.7, "ωB97M-V in C-PCM": -10.0}}, {"celsius": 160, "barrier_by_ωB97M-V_kJ_per_mol": 159.2, "log10_of_the_rate_per_second_in_pure_water": {"ωB97M-V": -6.2, "PBE0-D3(BJ)": -6.6, "r²SCAN-D4": -6.6, "LC-ωPBE-D3(BJ)": -8.2, "CCSD(T)": -8.0, "ωB97M-V in C-PCM": -6.6}}], "net_reaction": {"about": "That bond's reaction with the neutral reagent, between separate molecules in the continuum with no explicit water, each at 1 mol/L but for water, which is pure. Against eight measured equilibria, ωB97M-V's net reactions are 28 kJ/mol (109%) too favourable for the four in which HF replaces a borate's OH, and 6 (47%) off on average for the rest.", "smiles": "O + O[Si]([SiH3])([SiH3])[SiH3] >> O[Si](O)([SiH3])[SiH3] + [SiH4]", "free_energy_at_25_C_kJ_per_mol": {"ωB97M-V": -99.7, "PBE0-D3(BJ)": -76.8, "r²SCAN-D4": -91.1, "LC-ωPBE-D3(BJ)": -84.8, "CCSD(T)": -93.1, "ωB97M-V in C-PCM": -104.0}, "energy_without_thermal_terms_by_ωB97M-V_kJ_per_mol": -84.3}, "other_saddles_or_held_points": {"about": "These are the structures' own B3LYP-D4 energies, with no thermal terms, above the reactants' complex. None is on the paths above.", "list": [{"between": ["the products' complex", "an intermediate with the bond broken and a new group on the centre"], "is_a_saddle": true, "energy_kJ_per_mol": 171.5, "changing_bonds_ang": ["O–H 1.16", "Si–H 1.91"]}, {"between": ["the reactants' complex", "an intermediate with the bond broken and a new group on the centre"], "is_a_saddle": true, "energy_kJ_per_mol": 174.9, "changing_bonds_ang": ["Si–Si 3.10", "Si–O 1.82"]}]}, "starts_in_the_search": 13614, "doubts": ["Some of these results are doubtful; see the notes after them."], "series": ["Si–SiH₃, with OH or SiH₃ on the centre, in which what changes is the number of SiH₃ groups on the centre", "Si(OH)–SiH₃, with SiH₃ or GeH₃ on the centre, in which what changes is the number of GeH₃ groups on the centre", "M(OH) with three M′H₃ groups, one of which leaves, in which what changes is the elements M and M′", "Si(SiH₃)(OH)R–SiH₃, in which what changes is the group R on the centre", "Si(SiH₃)₂(OH)–SiH₃ with each etchant"], "structures_ang": {"the separate cluster": ["O 1.769 0.957 -0.796", "Si 0.400 0.199 -0.180", "Si 0.738 -2.098 -0.523", "Si 0.139 0.630 2.121", "Si -1.545 0.896 -1.312", "H 1.812 1.925 -0.749", "H 1.955 -2.570 0.191", "H -0.440 -2.839 0.001", "H 0.890 -2.403 -1.970", "H 1.317 0.153 2.893", "H -0.026 2.088 2.373", "H -1.073 -0.075 2.619", "H -1.761 2.358 -1.143", "H -2.724 0.178 -0.758", "H -1.449 0.602 -2.767"], "the reactants' complex": ["O -1.546 -0.055 0.844", "Si 0.043 -0.318 0.400", "Si 0.979 -1.775 1.984", "Si 1.260 1.700 0.365", "Si 0.177 -1.290 -1.743", "O -2.758 1.685 -0.854", "H -2.045 0.572 0.261", "H 0.250 -3.071 2.020", "H 2.397 -2.040 1.619", "H 0.945 -1.180 3.347", "H 0.669 2.655 -0.612", "H 2.670 1.438 -0.031", "H 1.260 2.352 1.703", "H -0.462 -0.412 -2.761", "H 1.602 -1.486 -2.124", "H -0.505 -2.612 -1.781", "H -2.242 2.507 -0.880", "H -2.695 1.333 -1.757"], "saddle 1": ["O -1.034 1.248 2.143", "Si -0.432 0.485 0.785", "Si 0.415 -1.532 1.597", "Si -1.961 0.597 -0.985", "Si 1.316 -0.663 -1.653", "O 0.891 1.705 0.444", "H -1.499 2.096 2.054", "H -0.263 -1.918 2.868", "H 1.867 -1.384 1.871", "H 0.195 -2.608 0.600", "H -1.419 1.363 -2.134", "H -2.293 -0.784 -1.410", "H -3.212 1.264 -0.524", "H 2.393 -1.693 -1.395", "H 0.263 -1.527 -2.303", "H 1.882 0.028 -2.878", "H 1.435 2.075 1.170", "H 1.456 1.248 -0.251"], "the products' complex": ["O -1.366 -0.003 0.318", "Si 0.009 0.916 0.150", "Si -0.513 3.207 0.016", "Si 1.080 0.045 -1.759", "Si -0.337 -3.163 0.726", "O 0.986 0.805 1.494", "H -1.987 0.211 1.031", "H -1.360 3.464 -1.180", "H 0.724 4.023 -0.099", "H -1.262 3.644 1.226", "H 2.065 1.039 -2.266", "H 1.808 -1.211 -1.437", "H 0.095 -0.232 -2.836", "H -0.576 -2.863 -0.705", "H -1.591 -2.998 1.500", "H 0.710 -2.262 1.263", "H 0.129 -4.568 0.855", "H 1.388 -0.053 1.702"]}, "notes_on_the_results": {"doubts": ["For the reactants' complex: a further imaginary mode of 176i cm⁻¹ remained, though it was pushed along that mode and relaxed again."]}, "run_times": ["search by a learned potential (OrbMol-v2) plus a model of solvation, 3 runs (13 to 18 atoms): 21 to 782 s each on 16 vCPUs (AMD EPYC).", "convergence of saddles, with the descents to their ends, by B3LYP-D4 in C-PCM water, in PySCF, 3 runs (18 atoms): 263 to 397 s each on 8 vCPUs (AMD EPYC, Intel Xeon).", "relaxation of the lowest candidates by B3LYP-D4 in C-PCM water, in PySCF, 3 runs (18 atoms): 120 to 170 s each on 8 vCPUs (Intel Xeon).", "vibrations by B3LYP-D4 in C-PCM water, in PySCF, 4 runs (15 to 18 atoms): 125 to 302 s each on 16 vCPUs (AMD EPYC).", "def2-TZVPD single points in PySCF, in four functionals in SMD water, and in ωB97M-V also in C-PCM and a vacuum, 9 runs (3 to 18 atoms): 18 to 415 s each on 4 vCPUs (AMD EPYC, Intel Xeon).", "relaxation of the lowest candidates by B3LYP-D4 in C-PCM water, in PySCF, 4 runs (3 to 15 atoms): 15 to 83 s each on 4 vCPUs (AMD EPYC).", "search by a learned potential (OrbMol-v2) plus a model of solvation, 2 runs (3 to 5 atoms): 10 to 16 s each on 4 vCPUs (AMD EPYC).", "vibrations by B3LYP-D4 in C-PCM water, in PySCF, 3 runs (3 to 13 atoms): 7 to 368 s each on 4 vCPUs (AMD EPYC)."]}